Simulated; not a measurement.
{"formula": "Sc2MgTiO", "space_group": "P4/mmm", "property": "relaxed structure and formation energy", "method": {"name": "r²SCAN", "program": "dft", "known_error": "On compounds other than oxides and halides in our tests, it missed measured formation enthalpies by 0.06 eV per atom and volumes by 1.6% on average. Its competing phases and elements may have used any of our builds. Put on one zero, their energies agreed within 0.13 meV per atom in nine of ten, but about one magnetic run in fifty ended in another state."}, "notes": ["A learned potential took the relaxation's first steps, and DFT finished it. No distortion of lower symmetry was looked for, except any that an order of spins or orbitals brings, so the crystal may be unstable against one.", "The hull is built from a list of measured and predicted phases of these elements, in the same method. Most of those were relaxed by a learned potential and then loosely by DFT, which in a few left the potential's cell as it was.", "In our tests the cohesive energies of 22 transition metals missed by 0.4 eV per atom on average, and a compound carries its elements' errors in proportion.", "The states at the Fermi level are averaged over about 0.1 eV.", "The formation energy is relative to hcp Sc (ferromagnetic in r²SCAN, unlike the real metal; the moments lower that metal by about 40 meV per Sc atom), hcp Mg, ω-Ti (lower in r²SCAN than its usual form) and O₂ molecules.", "Our list of phases has no other structure of this formula, so none was compared.", "r²SCAN can give a metal moments that are too large, or that the real one lacks, and can choose the wrong order."], "values": {"formation_energy_eV_per_atom": -1.221, "energy_above_hull_meV_per_atom": 88, "cohesive_energy_eV_per_atom": 4.68, "band_gap_eV": 0.0, "states_at_fermi_level_per_eV_per_atom": 0.37, "unenhanced_sommerfeld_coefficient_mJ_per_K2_per_mol_of_atoms": 0.88, "density_g_per_cm3": 3.5, "volume_Å3_per_atom": 16.91, "magnetic_order": "antiferromagnetic", "kind_of_order_is_decided_in_this_method": true, "net_moment_μB_per_formula_unit": 0.0, "dimensions_of_bonding": 3, "is_polar": false, "nearest_neighbours_Å": {"Ti–O": 2.15, "Sc–O": 2.21, "Sc–Mg": 3.09}, "neighbours": {"Sc": "2 O at 2.21 Å (180° apart), 4 Mg at 3.09 Å, 4 Ti at 3.09 Å and 4 Sc at 3.13 Å", "Mg": "8 Sc at 3.09 Å and 4 Ti at 3.13 Å [cuboctahedron]", "Ti": "2 O at 2.15 Å (180° apart), 8 Sc at 3.09 Å and 4 Mg at 3.13 Å", "O": "2 Ti at 2.15 Å and 4 Sc at 2.21 Å [OTi₂Sc₄ octahedron]"}, "lowest_mixture_of_other_formulas": [{"formula": "Sc3MgO", "space_group": "Pm-3m", "share_of_atoms": 0.5, "formation_energy_eV_per_atom": -1.324, "structure_is_from": "OQMD"}, {"formula": "Ti", "share_of_atoms": 0.2}, {"formula": "Sc2O3", "space_group": "Ia-3", "share_of_atoms": 0.167, "formation_energy_eV_per_atom": -3.857, "structure_is_from": "the Materials Project"}, {"formula": "ScMg3", "space_group": "P6_3/mmc", "share_of_atoms": 0.133, "formation_energy_eV_per_atom": -0.033, "structure_is_from": "the Materials Project"}], "energy_above_that_mixture_meV_per_atom": 88}, "structure": {"cell": {"a": 4.429, "c": 4.308}, "sites": [["Sc", "2e", 0, 0.5, 0.5], ["Mg", "1a", 0, 0, 0], ["Ti", "1c", 0.5, 0.5, 0], ["O", "1d", 0.5, 0.5, 0.5]], "relaxed_in": "r²SCAN", "before_relaxation": {"source": "a calculated one from the Alexandria database", "space_group": "P4/mmm", "cell": {"a": 4.481, "c": 4.222}, "sites": [["Sc", "2e", 0, 0.5, 0.5], ["Mg", "1a", 0, 0, 0], ["Ti", "1c", 0.5, 0.5, 0], ["O", "1d", 0.5, 0.5, 0.5]]}}, "run_times": {"relaxation_and_ground_state": ["The learned potential PET-MAD, first guess at the structure, which DFT may not use (5 atoms): 12 s on 4 vCPUs (AMD EPYC).", "r²SCAN single point, 18 runs: from 5 s (5 atoms, 384 k-points, spin-polarised, light settings) to 20 s (10 atoms, 8×8×8 k-mesh, spin-polarised) on 4 vCPUs, summing to 3.1 min.", "r²SCAN single point, 2 runs (spin-polarised): 17 s (20 atoms, 96 k-points, light settings) and 22 s (10 atoms, 512 k-points) on 16 vCPUs (Intel Xeon).", "r²SCAN relaxation, 2 runs (5 atoms, 432 k-points, 6 steps): 18 s (spin-polarised) and 20 s on 4 vCPUs.", "r²SCAN relaxation, 3 runs (10 atoms, spin-polarised): from 11 s (6×6×6 k-mesh, 7 steps) to 27 s (216 k-points, 7 steps) on 16 vCPUs, summing to 52 s.", "r²SCAN single point (10 atoms, 192 k-points, spin-polarised, light settings): 3.9 min on 4 vCPUs (Intel Xeon).", "r²SCAN single point with band energies (10 atoms, 8×8×8 k-mesh, bands at 145 k-points, spin-polarised): 11 s on 16 vCPUs (AMD EPYC).", "Together these used 59 vCPU-minutes."]}}